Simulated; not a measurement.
{"formula": "CaCu2(P2O7)2", "space_group": "P-1", "property": "refractive index and optical absorption", "method": {"name": "r²SCAN by independent particles, moved to HSE06's gap, without excitons, local fields, phonons or spin–orbit coupling", "program": "dft"}, "notes": ["The onsets share the error of HSE06's gap. In our one test on a compound with trivalent Cu, Ag or Au, the mixed-valent AgO, HSE06's gap was a few tenths of an eV narrower than the measured one, though it often overstates other metals' gaps between d levels.", "Coordinates of k are in the reciprocal axes of the conventional cell.", "The remaining notes are on the crystal's structure and ground state.", "In our tests on oxides and fluorides of Cu or Ag that is beyond divalent, the gap in r²SCAN was typically 45 to 65% narrower than HSE06's, which may itself be too wide."], "caution": "Some of these results are doubtful; see the notes after them.", "structure": {"cell": {"a": 5.289, "b": 7.88, "c": 12.699, "alpha": 90.89, "beta": 92.59, "gamma": 89.8}, "sites": [["Ca", "2i", 0.2129, 0.1788, 0.2283], ["Cu", "2i", 0.2297, 0.1443, 0.8787], ["Cu", "2i", 0.2628, 0.6401, 0.6228], ["P", "2i", 0.1889, 0.3019, 0.512], ["P", "2i", 0.2349, 0.5322, 0.8346], ["P", "2i", 0.2655, 0.0289, 0.6678], ["P", "2i", 0.3185, 0.8098, 0.9861], ["O", "2i", 0.0349, 0.442, 0.1988], ["O", "2i", 0.0896, 0.1233, 0.7434], ["O", "2i", 0.1005, 0.6613, 0.4942], ["O", "2i", 0.1391, 0.8514, 0.6574], ["O", "2i", 0.2022, 0.9073, 0.8892], ["O", "2i", 0.1944, 0.842, 0.0862], ["O", "2i", 0.2161, 0.1115, 0.5559], ["O", "2i", 0.2857, 0.6162, 0.9498], ["O", "2i", 0.314, 0.3014, 0.4091], ["O", "2i", 0.3102, 0.4105, 0.6021], ["O", "2i", 0.3424, 0.3537, 0.8463], ["O", "2i", 0.3885, 0.1624, 0.0122], ["O", "2i", 0.4141, 0.627, 0.7611], ["O", "2i", 0.463, 0.975, 0.2994]], "relaxed_in": "r²SCAN", "starting_structure": "a calculated one from the Materials Project"}, "values": {"refractive_index_at_long_wavelengths": 1.99, "electronic_permittivity": 3.97, "refractive_index_at_589_nm": 2.37, "refractive_index_at_589_nm_by_polarisation": {"at 30° from a": 1.9, "along b": 2.5, "at 33° from c": 2.65}, "birefringence_at_long_wavelengths": 0.4, "birefringence_at_589_nm": 0.757, "abbe_number": null, "onset_of_direct_absorption_at_1_per_μm_eV": 2.24, "onset_above_band_gap_eV": 0.07, "onset_of_direct_absorption_at_10_per_μm_eV": 2.34, "direct_absorption_at_589_nm_per_μm": 0, "efficiency_of_an_ideal_solar_cell_0.5_μm_thick_by_direct_absorption_percent": 16.9}, "ground_state": {"method": "r²SCAN", "program": "dft", "energy_above_hull_meV_per_atom": 84, "magnetic_order": "none"}, "notes_on_the_results": {"notes": ["The shift to HSE06's gap, of 1.32 eV, is probably set by d or f levels. It would then be false for the other transitions, and this spectrum far from the real one.", "Every transition is moved up by 1.32 eV, which makes the least direct gap 2.24 eV, as in HSE06. The band gap in HSE06 is 2.17 eV, and without phonons nothing is absorbed between the two.", "The transition across r²SCAN's least direct gap, at the zone-boundary point k = (0.5, 0, 0), is forbidden or nearly so: its Kane energy 2|p|²/m is under 0.01 eV. No transition at that point up to 3.0 eV higher has a mean Kane energy of 1 eV. But absorption is strong just above that gap, so the transition across the least direct gap doesn't describe the edge.", "Some polarisation reaches 1 per μm at 2.24 eV, and at 2.35 eV all of them do, a spread of 0.11 eV. The first polarisation lies at 43° from a and the last at 36° from c, 86° apart.", "Up to 9 eV, the mean ε₂, smoothed by 0.1 eV, has peaks of 4.1 at 2.9 eV, 1.6 at 5.1 eV and 0.27 at 7.4 eV.", "The mean index rises by 0.3582 from 656 to 486 nm, for an Abbe number of 3.8, which doesn't count, since the crystal absorbs at or near those wavelengths.", "Sunlight (AM1.5G) offers 11.2 mA/cm² above the band gap of 2.17 eV, of which a film 500 nm thick on a mirror, with no reflection at its front, absorbs 9.8 by direct transitions. With only the radiative loss of a perfect absorber with that gap, a film's efficiency would be 16.9%. That is as uncertain as the absorption near the edge.", "The shift exceeds the gap that it corrects, so the strength of the absorption near the edge is uncertain. Local fields, which are strong in a molecule or a molecular ion, would lower the index most along its bonds, and can halve the birefringence.", "If this gap lies between the filled and the empty d levels of Cu, HSE06 may overstate it, since in pyrite it sets such levels over 1 eV farther apart than GW does (Zhang and Jiang, 2021, Front. Chem. 9, 747972). The onsets would then be too high, and the index too low.", "In hindsight, the test on AgO probably shows no error of HSE06's."], "on_the_method": {"known_error": "In our test on pyrite, in which so large a shift was set by d levels, this method put the edge of absorption over 1 eV too high."}}, "run_times": {"this_property": ["HSE06 single point with band energies (42 atoms, 30 k-points, bands at 6 k-points): 48 s on 32 vCPUs (AMD EPYC).", "r²SCAN single point with independent-particle optics (42 atoms, 60 k-points, 30-point k-mesh for the optics, 279 bands, k·p interpolation between the k-points): 61 s on 16 vCPUs (AMD EPYC).", "r²SCAN single point with independent-particle optics (42 atoms, 60 k-points, 1 k-point for the optics, 63 empty bands): 46 s on 16 vCPUs (AMD EPYC).", "Together these used 54 vCPU-minutes."]}}